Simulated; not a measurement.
{"formula": "La4C7", "space_group": "P2_1/c", "property": "band gap under pressure", "method": {"name": "r²SCAN, from cells of slightly less and more volume with the shape and atoms relaxed, at 0 K", "program": "dft", "known_error": "In our tests of r²SCAN on nine mostly stiff crystals without moments, the gap's dE/d ln V was on average 1.0 eV from the measured one and its dE/dP 7 meV per GPa, though a soft crystal's error per GPa can be many times that."}, "caution": "Some of these results are doubtful; see the notes after them.", "values": {"gap_slope_with_pressure_meV_per_GPa": -5.2, "gap_slope_with_log_volume_eV": 0.51, "least_direct_gap_slope_with_log_volume_eV": 0.11, "hydrostatic_bulk_modulus_GPa": 96.4}, "structure": {"cell": {"a": 4.005, "b": 14.242, "c": 6.969, "beta": 102.68}, "sites": [["La", "4e", 0.0383, 0.1712, 0.1588], ["La", "4e", 0.3659, 0.0581, 0.7379], ["C", "2a", 0, 0, 0], ["C", "4e", 0.2564, 0.6065, 0.0459], ["C", "4e", 0.3854, 0.6922, 0.0531], ["C", "4e", 0.4745, 0.2232, 0.92]], "relaxed_in": "r²SCAN", "starting_structure": "a guess, made by putting other elements into another crystal's structure, and relaxing or resizing it with learned potentials"}, "ground_state": {"method": "r²SCAN", "program": "dft", "energy_above_hull_meV_per_atom": 12, "band_gap_eV": 0.51, "magnetic_order": "none"}, "notes_on_the_results": {"notes": ["With 2% less and more volume (steps of 0.02 in ln V), and the shape and atoms relaxed, the pressure changes by +2.02 and −1.84 GPa, which is a bulk modulus of 96.4 GPa. Each 1% of volume changes a by 0.36%, b by 0.30% and c by 0.35%, and the angles too.", "The r²SCAN gap changes by −13 meV when squeezed and by +7 meV when stretched, so dE/d ln V is 0.51 eV and dE/dP is −5.2 meV per GPa. The two sides differ, so that slope is rough.", "The least direct gap changes by −6 meV when squeezed and by −2 meV when stretched, so its dE/d ln V is 0.11 eV and its dE/dP is −1.2 meV per GPa. The two sides differ, so that slope is rough.", "A slope of under 1 eV in the volume is within the method's error, so even its sign is unsure.", "The remaining notes are on the crystal's structure and ground state.", "The crystal lies 12 meV per atom above another structure of this formula, one built by analogy with a form of Y₄C₇, in space group P2_1/c too but with its atoms arranged differently.", "At its size, the gap in r²SCAN is typically 20 to 40% too narrow, by our tests, and can be under half the real one."]}, "run_times": {"this_property": ["r²SCAN relaxation in a fixed cell, 7 runs (22 atoms, 108 k-points): from 31 s (3 steps) to 94 s (7 steps) on 16 vCPUs (Intel Xeon), summing to 6.2 min.", "r²SCAN single point with band energies, 3 runs (22 atoms, 72 k-points): from 15 s to 27 s (both of those: bands at 37 k-points) on 16 vCPUs (Intel Xeon), summing to 64 s.", "Together these used 1.9 vCPU-hours."]}}